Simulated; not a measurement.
{"formula": "K2BiUO6", "space_group": "P4/m", "property": "band gap", "method": {"name": "HSE06, without phonons or spin–orbit coupling, but for the values that name the coupling", "program": "dft", "known_error": "In our three tests on gaps that end in an empty f level, HSE06 without spin–orbit coupling lay 0 to 1.1 eV above the measured optical gap."}, "notes": ["The change that spin–orbit coupling makes to the gap is from HSE06 made self-consistent with it."], "values": {"band_gap_eV": 1.92, "gap_type": "indirect", "valence_top_at": "R", "conduction_bottom_at": "M", "least_direct_gap_eV": 2.0, "least_direct_gap_at": "X", "band_gap_with_spin_orbit_eV": 1.86, "least_direct_gap_with_spin_orbit_eV": 1.91}, "structure": {"cell": {"a": 6.038, "c": 8.623}, "sites": [["K", "4i", 0, 0.5, 0.2442], ["Bi", "1a", 0, 0, 0], ["Bi", "1d", 0.5, 0.5, 0.5], ["U", "1b", 0, 0, 0.5], ["U", "1c", 0.5, 0.5, 0], ["O", "2g", 0, 0, 0.2409], ["O", "2h", 0.5, 0.5, 0.2291], ["O", "4j", 0.2474, 0.2536, 0], ["O", "4k", 0.1916, 0.7271, 0.5]], "relaxed_in": "r²SCAN", "starting_structure": "a calculated one from the Alexandria database"}, "ground_state": {"method": "r²SCAN", "program": "dft", "energy_above_hull_meV_per_atom": 4, "band_gap_eV": 1.11, "band_gap_with_spin_orbit_eV": 1.03, "magnetic_order": "none"}, "notes_on_the_results": {"notes": ["The coupling changes the ground state's gap by at most a third, and on average narrows its direct gaps by under a third of the least one, so the bands are taken not to be inverted by it."]}, "run_times": {"this_property": ["HSE06 single point, 2 runs (20 atoms): 73 s (32 k-points) and 3.9 min (64 k-points) on 16 vCPUs (Intel Xeon).", "HSE06 single point with band energies (20 atoms, 3×3×3 k-mesh, bands at 5 k-points): 1.8 min on 16 vCPUs (Intel Xeon).", "HSE06+SOC single point (20 atoms, 32 k-points): 17 min on 16 vCPUs (Intel Xeon).", "Together these used 6.2 vCPU-hours."]}}